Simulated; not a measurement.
{"formula": "MnNi7Bi2As2", "space_group": "I4/mmm", "property": "relaxed structure and formation energy", "method": {"name": "r²SCAN", "program": "our DFT code", "known_error": "On magnetic metals in our tests, it missed measured formation enthalpies by 0.08 eV per atom and volumes by 2% on average. Its competing phases and elements may have used any of our builds. Put on one zero, their energies agreed within 0.13 meV per atom in nine of ten, but about one magnetic run in fifty ended in another state."}, "notes": ["A learned potential took the relaxation's first steps, and DFT finished it. No distortion of lower symmetry was looked for, except any that an order of spins or orbitals brings, so the crystal may be unstable against one.", "The values with spin–orbit coupling rest on a further run, with no atom moved and the spins started along c. All the others leave it out. In our tests on six compounds, our DFT code and VASP differed by 0.01 eV per atom on average in the coupling's effect on the formation energy.", "The hull is built from a list of measured and predicted phases of these elements, in the same method. Most of those were relaxed by a learned potential and then loosely by DFT, which in a few left the potential's cell as it was.", "In our tests the cohesive energies of 22 transition metals missed by 0.4 eV per atom on average, and a compound carries its elements' errors in proportion.", "Without spin–orbit coupling, which lowers free atoms of Tl, Pb, Bi and Po, the cohesive energy is too high.", "The states at the Fermi level are averaged over about 0.1 eV.", "A label such as Ni1 counts that element's sites, in the structure's order.", "Our list of phases has no other structure of this formula, so none was compared.", "r²SCAN can give a metal moments that are too large, or that the real one lacks, and can choose the wrong order."], "structure": {"cell": {"a": 3.664, "c": 28.193}, "sites": [["Mn", "2a", 0, 0, 0], ["Ni", "2b", 0, 0, 0.5], ["Ni", "4e", 0, 0, 0.3073], ["Ni", "8g", 0, 0.5, 0.0615], ["Bi", "4e", 0, 0, 0.2092], ["As", "4e", 0, 0, 0.3887]], "relaxed_in": "r²SCAN", "before_relaxation": {"source": "a calculated one from the Alexandria database", "space_group": "I4/mmm", "cell": {"a": 3.69, "c": 28.55}, "sites": [["Mn", "2a", 0, 0, 0], ["Ni", "2b", 0, 0, 0.5], ["Ni", "4e", 0, 0, 0.3077], ["Ni", "8g", 0, 0.5, 0.0612], ["Bi", "4e", 0, 0, 0.2094], ["As", "4e", 0, 0, 0.3885]]}}, "values": {"formation_energy_eV_per_atom": -0.097, "energy_above_hull_meV_per_atom": 96, "cohesive_energy_eV_per_atom": 3.94, "band_gap_eV": 0.0, "states_at_fermi_level_per_eV_per_atom": 0.5, "unenhanced_sommerfeld_coefficient_mJ_per_K2_per_mol_of_atoms": 1.17, "density_g_per_cm3": 9.07, "volume_Å3_per_atom": 15.77, "magnetic_order": "ferromagnetic", "kind_of_order_is_decided_in_this_method": true, "net_moment_μB_per_formula_unit": 4.26, "formation_energy_with_spin_orbit_eV_per_atom": -0.082, "band_gap_with_spin_orbit_eV": 0.0, "states_at_fermi_level_with_spin_orbit_per_eV_per_atom": 0.51, "dimensions_of_bonding": 3, "is_polar": false, "nearest_neighbours_Å": {"Ni–As": 2.29, "Mn–Ni": 2.52, "Ni–Ni": 2.52, "Ni–Bi": 2.63}, "neighbours": {"Mn": "12 Ni (8 at 2.52 and 4 at 2.59 Å) [cuboctahedron]", "Ni1": "8 Ni at 2.52 Å and 4 Mn at 2.59 Å [cuboctahedron]", "Ni2": "1 As at 2.29 Å and 5 Bi (4 at 2.63 and 1 at 2.77 Å)", "Ni3": "2 As at 2.31 Å, 2 Mn at 2.52 Å and 6 Ni (2 at 2.52 and 4 at 2.59 Å)", "Bi": "5 Ni (4 at 2.63 and 1 at 2.77 Å) [square pyramid]", "As": "5 Ni (1 at 2.29 and 4 at 2.31 Å)"}, "shortest_distances_of_other_pairs_Å": {"Bi–Bi": 3.46, "Mn–Mn": 3.66}, "lowest_mixture_of_other_formulas": [{"formula": "Ni12As5", "space_group": "I4/m", "share_of_atoms": 0.345, "formation_energy_eV_per_atom": -0.224, "structure_is_by_analogy": true}, {"formula": "MnNi3", "space_group": "Pm-3m", "share_of_atoms": 0.333, "formation_energy_eV_per_atom": -0.203, "structure_is_from": "the Materials Project"}, {"formula": "Bi", "share_of_atoms": 0.167}, {"formula": "Ni11As8", "space_group": "P4_12_12", "share_of_atoms": 0.154, "formation_energy_eV_per_atom": -0.309, "structure_is_from": "the Materials Project"}], "energy_above_that_mixture_meV_per_atom": 96}, "notes_on_the_results": {"notes": ["The formation energy is relative to antiferromagnetic δ-Mn (lower in r²SCAN than its usual form), ferromagnetic fcc Ni, rhombohedral Bi and black As (not its usual form)."]}, "run_times": {"relaxation_and_ground_state": ["The learned potential PET-OMat, first guess at the structure, which DFT may not use (12 atoms): 7 s on 4 vCPUs (AMD EPYC).", "Our DFT code, r²SCAN single point, 3 runs (12 atoms, spin-polarised): from 15 s (49 k-points) to 32 s (256 k-points, light settings) on 4 vCPUs (Intel Xeon), summing to 78 s.", "Our DFT code, r²SCAN single point, 8 runs (spin-polarised): from 6 s (12 atoms, 392 k-points, light settings) to 3.6 min (48 atoms, 144 k-points, light settings) on 16 vCPUs, summing to 5.9 min.", "Our DFT code, r²SCAN relaxation (12 atoms, 200 k-points, spin-polarised, 5 steps): 27 s on 16 vCPUs (Intel Xeon).", "Our DFT code, r²SCAN single point with band energies (12 atoms, 484 k-points, bands at 151 k-points, spin-polarised): 44 s on 16 vCPUs (Intel Xeon).", "Our DFT code, r²SCAN single point with density of states (12 atoms, 121 k-points, 968-point k-mesh for the density of states, spin-polarised): 17 s on 16 vCPUs (Intel Xeon).", "Our DFT code, r²SCAN+SOC single point with density of states (12 atoms, 121 k-points, 968-point k-mesh for the density of states): 68 s on 16 vCPUs (Intel Xeon).", "Together these used 2.4 vCPU-hours."]}}